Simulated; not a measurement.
{"formula": "Ni2BiTe", "space_group": "P-6m2", "property": "Bader charges", "method": {"name": "r²SCAN, with Bader's analysis of the density", "program": "our DFT code", "known_error": "In our tests on over 100 crystals, our DFT code's and VASP's mean charges of an element differed by 0.01 e in the median, and by about 0.3 e at most, in perchlorates, where our DFT code's match a calculation with all the electrons."}, "notes": ["A Bader charge is not an oxidation state: in a salt it's usually smaller, and in an alloy it also counts how the atoms share the space.", "Our own script averages the atoms' charges, and gives any maximum of the density on a bond between two like atoms of a non-metal or metalloid to those atoms.", "Electrons between the atoms, as in an electride, count as an atom's unless the density has a maximum there.", "The values leave out spin–orbit coupling."], "values": {"mean_charges_e": {"Ni": -0.05, "Bi": 0.32, "Te": -0.21}, "mean_basin_volumes_Å3": {"Ni": 13.0, "Bi": 23.6, "Te": 25.1}}, "structure": {"cell": {"a": 4.053, "c": 5.26}, "sites": [["Ni", "2g", 0, 0, 0.2572], ["Bi", "1c", "1/3", "2/3", 0], ["Te", "1f", "2/3", "1/3", 0.5]], "relaxed_in": "r²SCAN", "starting_structure": "a calculated one, made by putting other elements into a structure from the Materials Project or the Crystallography Open Database and relaxing it with the learned potential PET-OMat"}, "ground_state": {"method": "r²SCAN", "program": "our DFT code", "energy_above_hull_meV_per_atom": 34, "magnetic_order": "none"}, "run_times": {"this_property": ["Our DFT code, r²SCAN single point with Bader charges (4 atoms, 3,328 k-points): 31 s on 4 vCPUs (Intel Xeon)."]}}